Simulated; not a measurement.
{"formula": "Y2NiSi2", "space_group": "C2/m", "property": "magnetic moments under pressure", "method": {"name": "r²SCAN, from cells of slightly less and more volume with the shape and atoms relaxed, at 0 K", "program": "dft", "known_error": "In our tests of r²SCAN on three strongly magnetic metals, the net moment's fall with pressure was within 12% of the measured one in two of them, but three times too small in YFe₂, and in 29 crystals whose d ln m/d ln V was 1 or more, another meta-GGA found no magnetic order in half, and typically differed by a factor of two in the rest."}, "notes": ["The remaining notes are on the crystal's structure and ground state.", "r²SCAN can give a metal moments that are too large, or that the real one lacks, and can choose the wrong order."], "caution": "The crystal's structure or ground state is in some doubt; see the notes after the results.", "values": {"log_moment_slope_with_log_volume": 0.07, "hydrostatic_bulk_modulus_GPa": 103}, "structure": {"cell": {"a": 10.292, "b": 4.164, "c": 10.05, "beta": 118.63}, "sites": [["Y", "4i", 0.0057, 0, 0.3286], ["Y", "4i", 0.1896, 0, 0.1043], ["Ni", "4i", 0.273, 0, 0.6424], ["Si", "4i", 0.3488, 0, 0.4383], ["Si", "4i", 0.4952, 0, 0.1219]], "relaxed_in": "r²SCAN", "starting_structure": "a calculated one from the Alexandria database"}, "ground_state": {"method": "r²SCAN", "program": "dft", "energy_above_hull_meV_per_atom": 21, "magnetic_order": "ferromagnetic", "kind_of_order_is_decided_in_this_method": false}, "notes_on_the_results": {"notes": ["With 2% less and more volume (steps of 0.02 in ln V), and the shape and atoms relaxed, in the same magnetic order, the pressure changes by +2.15 and −1.96 GPa, which is a bulk modulus of 103 GPa. Each 1% of volume changes a by 0.39%, b by 0.27% and c by 0.34%, and the angles too.", "The integral of the spin density's size, which is 0.15 μB per atom, changes by −0.18% when squeezed and by +0.08% when stretched, so d ln m/d ln V is 0.07. The net moment changes by 0.000 and −0.001 μB per formula unit.", "The remaining notes are on the crystal's structure and ground state.", "The magnetic order is undecided, since the lowest states are too close to rank with confidence."]}, "run_times": {"this_property": ["r²SCAN relaxation in a fixed cell, 7 runs (10 atoms, 480 k-points, spin-polarised): from 35 s (2 steps) to 61 s (5 steps) on 16 vCPUs (AMD EPYC), summing to 5.5 min."]}}